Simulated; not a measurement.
{"formula": "YZr2In", "space_group": "P4/mmm", "property": "electric field gradients and quadrupole couplings", "method": {"name": "r²SCAN", "program": "dft", "known_error": "In our tests on 74 crystals, none a known magnet or with a U, 83 quadrupole couplings lay typically 10% from the measured ones, but small ones can be far off, and in four salts with nearly degenerate d orbitals Fe's Mössbauer splittings were mostly 1.6 to 3 times too large."}, "notes": ["The gradients are for atoms at rest. Vzz is the tensor's principal value of largest size. A coupling is the size of eQVzz/h, for the isotope's tabulated quadrupole moment Q (Stone, IAEA, INDC(NDS)-0833, 2021).", "Spin–orbit coupling is left out, which can move the gradients at and beside In. In our tests it moved some heavy elements' by next to nothing, and Bi's in Bi₂Se₃ by over half.", "The gradients are those of the magnetic state, whose order, uneven filling of the orbitals or slight distortion can give a site a gradient or an asymmetry that the structure's symmetry forbids. Where it makes a site's atoms differ, the largest is given. An NQR line leaves out the hyperfine field of that order, which would split it."], "caution": "Some of these results are doubtful; see the notes after them.", "values": {"sites": {"Y": {"Vzz_1e21_V_per_m2": 2.14, "asymmetry": 0.0}, "Zr": {"Vzz_1e21_V_per_m2": -1.55, "asymmetry": 0.91, "isotope": "91Zr", "quadrupole_coupling_size_MHz": 6.62, "highest_NQR_line_MHz": 1.78}, "In": {"Vzz_1e21_V_per_m2": 0.18, "asymmetry": 0.0, "Vzz_axis": "along c", "isotope": "115In", "quadrupole_coupling_size_MHz": 3.32, "highest_NQR_line_MHz": 0.553}}}, "structure": {"cell": {"a": 4.571, "c": 4.634}, "sites": [["Y", "1a", 0, 0, 0], ["Zr", "2e", 0, 0.5, 0.5], ["In", "1c", 0.5, 0.5, 0]], "relaxed_in": "r²SCAN", "starting_structure": "a calculated one from the Open Quantum Materials Database"}, "ground_state": {"method": "r²SCAN", "program": "dft", "energy_above_hull_meV_per_atom": 127, "magnetic_order": "antiferromagnetic"}, "notes_on_the_results": {"notes": ["By Löwdin's projections, In's p orbital along the axis of Vzz holds 0.90 electrons, and the two across it 0.89 each on average. These counts move charge from anions to cations, so they compare only between sites with like neighbours, and to about 0.03 electron. In our tests an imbalance of under 0.2 electron followed the gradient poorly.", "At Y and Zr, a coarser mesh of k-points may change the gradient by up to a quarter, or by 0.04 × 10²¹ V/m² where it is small.", "Where the asymmetry is near 1, Vzz's sign and axis say little.", "The remaining notes are on the crystal's structure and ground state.", "DFT often gives a metal weak moments that the real one lacks, so this one's may not be real."]}, "run_times": {"this_property": ["r²SCAN single point with electric field gradients, 2 runs (8 atoms, spin-polarised): 27 s (968 k-points) and 48 s (1,944 k-points) on 16 vCPUs (Intel Xeon).", "r²SCAN single point (8 atoms, 1,152 k-points, spin-polarised): 33 s on 16 vCPUs (Intel Xeon).", "Together these used 29 vCPU-minutes."]}}